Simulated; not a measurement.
{"material": "amorphous SiO₂/largely crystalline HfO₂ with an oxide layer of 75% Ta and 25% Gd", "family": "dipole layers between amorphous silica and largely crystalline hafnia", "design": {"dopant": "Gd", "codopant": "Ta", "share": 75}, "added_cations_1e14_per_cm2": {"Gd": 1.81, "Ta": 5.44}, "method": "Learned potentials made this structure. NEP89 quenched the two films, and PET-MAD relaxed them, and then, with every mass set to 25 u, melted the middle of the stack at 5000 K, held it at 3200 K for 4.5 ps, cooled it to 1400 K in 9 ps and then to 100 K, and relaxed it. r²SCAN in VASP at 420 eV (PAW, Γ point, dipole correction) then relaxed it for up to 12 steps, towards 0.12 eV/Å. Atoms tagged 0 stayed where the potentials put them, and those tagged 2 moved as one body. A threshold shift is the vacuum step of a blank, which is the same stack with a layer of HfO₂, less this stack's. The learned potential is poor for open 4f shells, so it melted Y in place of Gd, and only the DFT relaxation tells the two apart. There Gd is trivalent, with its 4f electrons held in the core, so their levels are left out of the gap. Our DFT code has no PAW file of Eu, Gd or Yb with 4f in the core, so VASP calculated these cells. The undoped ones are our DFT code's.", "check_against_measurements": "This method missed its check: for six elements, differences between mean shifts were 0.32 V off, where 0.25 was allowed and predicting no change gives 0.44. That supports a large change's direction, and not its size. The other quantities are unchecked. Measured with Gd alone, in other stacks: about −0.35 V from a cap of unknown dose, though +0.11 V without the gate's silicon overlayer (Caraveo-Frescas et al., Applied Physics Letters, 2012).", "limits": "There is no silicon channel, gate metal or fixed charge, and the layer was put at the interface by hand. The potentials have no explicit long-range electrostatics. PET-MAD's energies favour large dipoles more than r²SCAN's do, so it probably exaggerates differences between layers. The slab's free faces can set its gap. The melt's height is fixed by an assumed volume for each oxide, which the added thickness mostly repeats.", "note": "This is one small glass. Its step scatters from glass to glass by 0.6 to 1.2 V, depending on the layer, so only the mean of many is a prediction. A state's shares are of its weight inside VASP's PAW spheres, and another division would give other shares.", "zero_of_the_shifts": "The blank only adds HfO₂ to HfO₂, which should shift nothing, yet its vacuum step lies 0.26 ± 0.05 V from that of the stack with no layer, for an unknown cause. So the zero of these shifts is unsure by about that much, and those from the blank were mostly more negative than the measured ones. This layer's mean shift is negative from the blank and positive from the stack with no layer, so the calculation doesn't show which way it moves a threshold.", "threshold_shift_of_all_cells_V": {"mean": -0.2, "standard_error": 0.069, "cells": 125, "mean_from_the_stack_with_no_layer": 0.067}, "r2SCAN": {"vacuum_step_hafnia_less_silica_eV": -2.553, "slab_gap_eV": 3.137, "highest_filled_state_shares": {"O": 0.96, "Si": 0.01, "Hf": 0.0, "Ta": 0.03, "Gd": 0.0}, "lowest_empty_state_shares": {"O": 0.12, "Si": 0.0, "Hf": 0.1, "Ta": 0.77, "Gd": 0.01}, "threshold_shift_V": 1.383, "largest_force_left_eV_per_angstrom": 0.135, "dopants": {"Gd": {"effective_coordination_number": 5.57, "oxygen_bond_angstrom": 2.258, "share_of_its_oxygens_on_Si": 0.09, "share_of_its_oxygens_on_Hf": 0.73}, "Ta": {"effective_coordination_number": 4.69, "oxygen_bond_angstrom": 1.909, "share_of_its_oxygens_on_Si": 0.3, "share_of_its_oxygens_on_Hf": 0.39}}, "Si_O_Si_bridges": 43, "oxygens_on_one_Si": 11, "O_O_bonds": 0}, "structure_from_the_learned_potentials": {"cell_angstrom": [10.5, 10.5, 30.0], "elements": "O O O O O Si Si O O O O O O O Si O O Si O O O Si Si Si Si O O Si O O O Si O Si O O O O O O O Si O O O Si O Si O O Si Si O O Si O Si O O Si Si O O O Si O Si O O Si O Si Hf Hf Hf Hf Hf O O O O Hf O O Hf O Hf Hf Hf O O O O Hf O Hf O O O O O O O O O O O O O O O Hf Hf O Hf O Hf O O O Hf O Hf O O O O Hf O Hf O Hf Hf Hf O O O O O O O O O Hf Ta Ta O Ta O Ta Gd O O O O O Gd O Ta O O O O O O O O O Ta O", "tags": "11101111001111100001111010001011000001101101100001000001001011000110000121212121212221212211122211122221221121121221221211112211111121221221221111111111111111111111111111", "positions_angstrom": [[3.333, 1.243, 12.344], [2.432, 7.552, 10.546], [2.426, 4.889, 10.141], [6.349, 4.383, 5.918], [6.953, 8.929, 9.464], [3.021, 6.129, 11.057], [2.049, 4.938, 13.766], [4.64, 6.258, 11.173], [3.03, 7.819, 6.271], [0.044, 4.913, 8.649], [10.21, 0.363, 9.993], [6.905, 3.761, 13.511], [7.994, 9.816, 11.745], [6.819, 4.751, 11.368], [2.694, 1.217, 10.848], [4.617, 9.996, 6.439], [5.6, 1.878, 5.925], [1.66, 4.864, 8.705], [2.139, 3.711, 7.673], [2.381, 5.869, 12.508], [7.245, 7.316, 11.462], [6.243, 3.295, 11.917], [2.471, 8.845, 9.589], [7.954, 4.515, 6.183], [6.246, 6.14, 10.859], [3.749, 8.804, 8.62], [10.024, 2.492, 7.604], [2.183, 3.877, 6.052], [6.093, 2.687, 10.35], [4.959, 3.397, 7.998], [9.008, 2.52, 17.141], [10.229, 1.76, 10.763], [3.728, 3.622, 5.622], [8.817, 10.15, 6.319], [9.662, 0.844, 5.587], [1.021, 2.878, 5.457], [1.15, 9.013, 8.617], [4.666, 3.51, 12.345], [6.386, 6.335, 9.262], [2.187, 6.271, 8.11], [0.682, 5.216, 14.479], [3.686, 2.566, 13.186], [5.723, 0.973, 8.397], [9.43, 8.424, 10.052], [2.487, 10.151, 10.533], [6.803, 7.678, 8.47], [1.872, 5.429, 5.643], [10.202, 9.527, 9.101], [5.679, 7.827, 7.3], [1.312, 2.088, 10.883], [5.149, 3.364, 6.37], [10.038, 2.383, 5.976], [9.385, 9.998, 7.82], [8.171, 4.303, 7.798], [5.798, 0.552, 6.815], [3.649, 1.894, 9.749], [9.48, 3.697, 8.546], [8.848, 3.365, 5.436], [8.672, 4.748, 15.728], [4.233, 8.568, 7.105], [7.942, 8.598, 10.73], [9.412, 2.969, 10.012], [7.244, 10.468, 6.435], [8.555, 5.945, 5.666], [9.135, 7.288, 6.385], [2.319, 3.359, 13.501], [5.121, 2.267, 9.171], [8.223, 7.359, 7.744], [0.26, 7.228, 6.563], [1.817, 6.752, 6.598], [8.934, 8.699, 5.584], [9.068, 1.23, 16.18], [0.94, 1.408, 24.127], [5.419, 4.888, 20.382], [3.535, 3.158, 23.042], [10.178, 8.583, 20.491], [8.783, 6.658, 23.019], [1.956, 5.23, 17.543], [2.419, 4.907, 22.747], [9.241, 6.644, 20.797], [7.664, 4.909, 22.735], [7.416, 2.942, 18.327], [4.906, 3.162, 24.516], [7.348, 10.152, 24.552], [6.2, 1.406, 24.139], [2.455, 9.66, 17.284], [3.536, 6.66, 23.04], [0.454, 9.634, 16.942], [8.781, 10.158, 23.018], [2.092, 3.156, 24.564], [6.895, 4.859, 18.769], [1.235, 8.074, 19.324], [7.77, 9.475, 14.296], [6.2, 4.908, 24.136], [10.15, 3.158, 24.494], [0.945, 4.906, 24.129], [0.63, 2.888, 19.675], [5.337, 8.293, 15.598], [0.052, 7.867, 16.344], [4.945, 1.414, 22.557], [4.946, 8.408, 22.556], [7.349, 6.658, 24.55], [2.091, 6.658, 24.556], [3.767, 10.152, 20.98], [7.665, 8.407, 22.732], [10.192, 1.411, 22.538], [9.537, 1.525, 12.23], [9.048, 3.198, 20.972], [10.193, 8.412, 22.539], [0.99, 10.227, 20.991], [1.606, 5.311, 20.167], [6.202, 8.406, 24.134], [7.976, 6.586, 18.8], [7.348, 3.159, 24.552], [0.944, 8.409, 24.127], [3.859, 6.718, 20.872], [3.534, 10.161, 23.039], [4.904, 10.161, 24.511], [0.043, 0.649, 15.785], [2.09, 10.159, 24.56], [2.288, 10.092, 19.479], [8.878, 10.105, 20.888], [4.973, 1.46, 20.363], [6.274, 3.041, 20.298], [10.151, 6.659, 24.494], [4.904, 6.66, 24.516], [3.834, 3.249, 20.867], [5.198, 8.48, 20.5], [9.538, 5.344, 18.56], [2.665, 6.644, 19.157], [4.176, 5.11, 18.808], [10.227, 4.734, 20.386], [8.782, 3.159, 23.019], [10.068, 1.354, 20.407], [2.417, 1.41, 22.744], [10.193, 4.906, 22.541], [6.522, 3.051, 16.317], [2.42, 8.412, 22.746], [4.943, 4.913, 22.556], [3.32, 1.301, 19.088], [10.148, 10.164, 24.493], [7.664, 1.408, 22.741], [6.228, 10.253, 20.413], [7.637, 10.138, 18.878], [3.788, 5.291, 16.609], [7.152, 8.03, 15.28], [0.3, 0.095, 18.722], [4.372, 8.955, 17.142], [3.678, 3.246, 16.994], [4.948, 2.001, 16.392], [2.561, 3.42, 19.044], [8.779, 8.483, 18.981], [5.899, 1.536, 18.234], [5.598, 5.402, 16.221], [3.545, 7.137, 17.119], [3.25, 5.304, 14.867], [10.492, 5.739, 16.396], [7.815, 7.248, 16.865], [8.068, 0.673, 13.073], [4.448, 2.169, 14.593], [8.296, 1.504, 14.787], [6.419, 6.862, 20.226], [3.736, 8.563, 19.091], [8.387, 10.434, 16.99], [4.643, 0.152, 16.35], [6.686, 1.674, 12.455], [7.128, 6.518, 14.236], [8.339, 1.439, 19.332], [7.033, 4.707, 15.044], [5.97, 8.96, 18.205]]}, "structure_after_r2SCAN": {"cell_angstrom": [10.5, 10.5, 30.0], "elements": "O O O O O Si Si O O O O O O O Si O O Si O O O Si Si Si Si O O Si O O O Si O Si O O O O O O O Si O O O Si O Si O O Si Si O O Si O Si O O Si Si O O O Si O Si O O Si O Si Hf Hf Hf Hf Hf O O O O Hf O O Hf O Hf Hf Hf O O O O Hf O Hf O O O O O O O O O O O O O O O Hf Hf O Hf O Hf O O O Hf O Hf O O O O Hf O Hf O Hf Hf Hf O O O O O O O O O Hf Ta Ta O Ta O Ta Gd O O O O O Gd O Ta O O O O O O O O O Ta O", "tags": "11101111001111100001111010001011000001101101100001000001001011000110000121212121212221212211122211122221221121121221221211112211111121221221221111111111111111111111111111", "positions_angstrom": [[3.253, 1.357, 12.421], [2.42, 7.588, 10.545], [2.431, 4.919, 10.149], [6.349, 4.383, 5.918], [6.948, 8.947, 9.461], [3.013, 6.171, 11.057], [2.018, 5.132, 13.832], [4.631, 6.327, 11.215], [3.03, 7.819, 6.271], [0.044, 4.913, 8.649], [10.215, 0.373, 9.994], [6.773, 3.985, 13.574], [7.935, 9.907, 11.786], [6.81, 4.814, 11.379], [2.692, 1.253, 10.879], [4.617, 9.996, 6.439], [5.6, 1.878, 5.925], [1.66, 4.864, 8.705], [2.139, 3.711, 7.673], [2.364, 5.964, 12.516], [7.223, 7.388, 11.488], [6.19, 3.391, 11.926], [2.476, 8.879, 9.591], [7.954, 4.515, 6.183], [6.233, 6.21, 10.883], [3.749, 8.804, 8.62], [10.024, 2.492, 7.604], [2.183, 3.877, 6.052], [6.066, 2.734, 10.376], [4.959, 3.397, 7.998], [8.946, 2.905, 17.172], [10.231, 1.776, 10.747], [3.728, 3.622, 5.622], [8.817, 10.15, 6.319], [9.662, 0.844, 5.587], [1.021, 2.878, 5.457], [1.15, 9.013, 8.617], [4.604, 3.594, 12.343], [6.375, 6.357, 9.286], [2.187, 6.271, 8.11], [0.672, 5.492, 14.555], [3.61, 2.71, 13.229], [5.723, 0.973, 8.397], [9.415, 8.472, 10.102], [2.508, 10.182, 10.557], [6.803, 7.678, 8.47], [1.872, 5.429, 5.643], [10.202, 9.527, 9.101], [5.679, 7.827, 7.3], [1.309, 2.118, 10.863], [5.149, 3.364, 6.37], [10.038, 2.383, 5.976], [9.385, 9.998, 7.82], [8.171, 4.303, 7.798], [5.798, 0.552, 6.815], [3.669, 1.904, 9.79], [9.48, 3.697, 8.546], [8.848, 3.365, 5.436], [8.645, 5.061, 15.682], [4.233, 8.568, 7.105], [7.918, 8.676, 10.757], [9.394, 2.972, 10.012], [7.244, 10.468, 6.435], [8.555, 5.945, 5.666], [9.135, 7.288, 6.385], [2.275, 3.538, 13.601], [5.127, 2.275, 9.176], [8.223, 7.359, 7.744], [0.26, 7.228, 6.563], [1.817, 6.752, 6.598], [8.934, 8.699, 5.584], [9.08, 1.603, 16.226], [0.945, 1.866, 24.218], [5.401, 5.309, 20.467], [3.54, 3.616, 23.133], [10.156, 9.051, 20.576], [8.788, 7.116, 23.11], [1.932, 5.612, 17.634], [2.423, 5.365, 22.837], [9.234, 7.086, 20.898], [7.668, 5.367, 22.825], [7.405, 3.35, 18.41], [4.91, 3.62, 24.606], [7.352, 10.61, 24.643], [6.204, 1.865, 24.229], [2.41, 10.046, 17.441], [3.54, 7.118, 23.13], [0.407, 10.046, 17.062], [8.786, 10.616, 23.109], [2.097, 3.614, 24.654], [6.889, 5.269, 18.888], [1.255, 8.48, 19.524], [7.797, 9.681, 14.4], [6.205, 5.366, 24.226], [10.155, 3.616, 24.585], [0.949, 5.364, 24.22], [0.589, 3.312, 19.788], [5.294, 8.638, 15.723], [0.076, 8.27, 16.455], [4.95, 1.872, 22.647], [4.95, 8.866, 22.646], [7.354, 7.116, 24.64], [2.095, 7.116, 24.646], [3.761, 10.561, 21.086], [7.669, 8.866, 22.822], [10.197, 1.87, 22.628], [9.57, 1.565, 12.24], [9.025, 3.646, 21.073], [10.198, 8.87, 22.63], [0.984, 10.692, 21.111], [1.596, 5.717, 20.256], [6.206, 8.864, 24.224], [7.962, 6.993, 18.939], [7.353, 3.617, 24.642], [0.949, 8.867, 24.217], [3.844, 7.154, 20.977], [3.538, 10.619, 23.129], [4.909, 10.619, 24.601], [0.112, 1.104, 15.93], [2.094, 10.617, 24.65], [2.282, 10.486, 19.603], [8.862, 10.567, 21.002], [4.974, 1.875, 20.463], [6.239, 3.451, 20.358], [10.156, 7.117, 24.584], [4.909, 7.118, 24.606], [3.837, 3.68, 20.973], [5.2, 8.904, 20.603], [9.508, 5.741, 18.684], [2.659, 7.047, 19.265], [4.167, 5.539, 18.91], [10.223, 5.168, 20.491], [8.786, 3.617, 23.11], [10.047, 1.789, 20.516], [2.422, 1.868, 22.835], [10.197, 5.364, 22.632], [6.505, 3.402, 16.394], [2.424, 8.87, 22.836], [4.948, 5.371, 22.647], [3.332, 1.684, 19.2], [10.153, 10.622, 24.583], [7.668, 1.866, 22.831], [6.211, 10.679, 20.505], [7.612, 10.578, 18.958], [3.747, 5.666, 16.677], [7.098, 8.283, 15.392], [0.242, 0.413, 18.888], [4.341, 9.318, 17.269], [3.703, 3.634, 17.087], [4.927, 2.356, 16.456], [2.538, 3.813, 19.124], [8.719, 8.906, 19.108], [5.943, 1.898, 18.325], [5.566, 5.747, 16.286], [3.501, 7.512, 17.231], [3.215, 5.557, 14.931], [10.435, 6.114, 16.463], [7.842, 7.54, 16.971], [8.081, 0.796, 13.104], [4.384, 2.407, 14.667], [8.33, 1.718, 14.8], [6.395, 7.271, 20.347], [3.735, 8.964, 19.21], [8.48, 10.795, 17.099], [4.656, 0.506, 16.496], [6.71, 1.85, 12.524], [7.006, 6.814, 14.29], [8.348, 1.867, 19.399], [6.975, 4.983, 15.066], [5.975, 9.338, 18.32]]}, "run_times": ["melt and quench of 2 cells with the learned potential PET-MAD, 64 runs (170 atoms): 2,797 to 6,468 s each on 4 vCPUs (AMD EPYC, Intel Xeon).", "r²SCAN relaxation in VASP, 127 runs (170 atoms): 1,144 to 11,300 s each on 16 vCPUs (AMD EPYC, Intel Xeon).", "HSE06 single point in VASP, 4 runs (170 atoms): 1,618 to 2,633 s each on 16 vCPUs (AMD EPYC)."]}